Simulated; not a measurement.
{"material": "amorphous Ge₅₀Si₁₁Sn₉S₃₀", "nominal_atomic_percent": {"Ge": 50.0, "S": 30.0, "Si": 11.0, "Sn": 9.0}, "how_its_cells_were_made": "A learned potential (a NEP) cooled 6 melts of about 100 atoms (starting temperature 1200 K) at 0.7 K/ps, under 0.3 GPa, and another, PET-MAD, annealed them. VASP, in r²SCAN+rVV10 without spin, then relaxed each glass's atoms and volume at 0 K. The melts were cooled under a load, which was chosen to bring six trial glasses near their measured densities. So fast a quench leaves more disorder than a real glass has, and the composition may really crystallise or unmix.", "cell": "Number 2 of 6. One cell's values scatter about the glass's.", "atoms_in_the_cell": {"Ge": 50, "S": 30, "Si": 11, "Sn": 9}, "structure": {"method": "A learned potential's quench, last relaxed in r²SCAN+rVV10 by our DFT code.", "cubic_cell_side_angstrom": 13.285, "positions_angstrom": {"Ge": [[7.78, 5.29, 12.04], [4.5, 6.65, 0.94], [4.0, 5.54, 3.15], [10.34, 0.24, 4.44], [2.93, 7.85, 6.32], [2.73, 0.21, 0.17], [5.27, 8.57, 6.21], [8.63, 1.83, 11.98], [3.95, 11.39, 8.56], [7.03, 12.15, 5.96], [5.48, 2.76, 5.13], [6.37, 6.35, 5.97], [1.13, 4.89, 8.72], [4.0, 0.52, 8.01], [4.79, 11.55, 10.92], [9.18, 5.09, 0.79], [2.13, 5.65, 0.2], [2.31, 1.58, 2.2], [7.56, 4.36, 2.44], [5.84, 3.16, 1.17], [6.61, 1.14, 0.04], [10.37, 3.06, 0.01], [4.19, 3.06, 2.98], [9.9, 11.19, 8.3], [8.1, 3.59, 10.27], [6.04, 10.5, 7.52], [8.84, 1.83, 7.82], [2.06, 9.92, 7.52], [5.1, 4.44, 6.92], [3.49, 5.28, 11.44], [2.24, 7.02, 4.05], [5.27, 0.52, 5.93], [9.25, 12.94, 6.62], [0.54, 0.62, 3.78], [5.5, 4.88, 12.79], [7.84, 10.0, 9.08], [6.48, 13.24, 2.26], [5.8, 4.14, 9.34], [11.83, 2.12, 3.53], [0.61, 0.03, 12.15], [7.77, 2.86, 4.25], [3.16, 5.84, 7.72], [0.03, 7.2, 9.43], [11.95, 3.97, 11.62], [1.11, 3.45, 0.86], [0.58, 2.49, 11.83], [4.35, 2.11, 9.92], [4.64, 0.57, 11.91], [10.51, 4.0, 9.61], [2.28, 3.41, 10.33]], "S": [[2.12, 1.56, 7.14], [8.27, 7.74, 9.18], [10.22, 7.93, 11.86], [10.11, 6.43, 4.22], [8.38, 11.58, 12.45], [10.79, 11.79, 3.08], [9.97, 8.97, 1.83], [7.26, 11.12, 2.11], [8.47, 0.97, 3.2], [11.5, 9.61, 7.95], [7.11, 7.65, 2.4], [7.34, 13.05, 9.47], [6.67, 8.65, 12.26], [1.99, 8.69, 9.61], [1.4, 12.29, 10.19], [8.61, 9.41, 4.99], [11.12, 2.13, 8.51], [3.39, 10.13, 12.15], [5.1, 9.61, 4.19], [13.0, 9.85, 4.77], [0.51, 5.61, 4.55], [11.05, 5.58, 7.94], [12.42, 7.11, 0.92], [10.75, 12.35, 10.09], [13.09, 9.66, 11.91], [0.36, 10.8, 1.66], [12.78, 12.66, 6.93], [11.52, 1.55, 1.25], [9.35, 3.31, 5.8], [2.53, 11.6, 5.57]], "Si": [[1.31, 0.01, 5.93], [13.05, 10.54, 6.81], [8.95, 8.03, 3.42], [1.54, 10.32, 11.01], [10.34, 7.25, 0.61], [6.33, 6.04, 3.61], [8.88, 12.99, 10.9], [6.96, 10.51, 11.24], [12.88, 11.62, 3.48], [8.19, 7.48, 11.29], [6.99, 10.61, 4.15]], "Sn": [[4.01, 12.94, 3.73], [0.01, 6.26, 11.99], [12.55, 4.73, 2.54], [4.79, 6.82, 9.68], [2.98, 11.12, 1.44], [2.35, 8.17, 1.56], [9.01, 5.78, 6.4], [12.76, 3.72, 6.85], [11.9, 11.64, 13.08]]}}, "density": {"method": "The volume that VASP's r²SCAN+rVV10 gave after the learned potential's quench.", "known_error": "It was about 4% under the measured density in 32 chalcogenide glasses and films.", "g_per_cm3": 4.23}, "thermal_conductivity": {"method": "Calculated by the harmonic theory of Allen and Feldman, in r²SCAN+rVV10 without spin, by our plane-wave PAW DFT code. That relaxed the cell's atoms again at its volume, to 0.003 eV/Å, and found its force constants by perturbation theory, at 300 eV and Γ. They were interpolated to 4×4×4 wavevectors. The long-ranged forces of the Born charges are left out in this cell, where the filled and empty levels at that k-point, which may be a defect's, lie within 0.5 eV, and the levels there are smeared by 0.05 eV. A mode's diffusivity sums its couplings to the others by the heat flux, and we gave that sum's delta function a Gaussian's standard deviation of 0.6 meV, which is four spacings of the lower half of the modes. The modes have Bose–Einstein statistics, and the structure is frozen at every temperature. Anharmonicity, the long free paths of sound waves, any electrons' heat and a film's interfaces are left out.", "known_error": "It usually reads low, and it failed its check on changes. For about 35 chalcogenide glasses and films at room temperature, it gave a median of about 0.75 of the measured value, and 0.6 to 1.15 for eight in ten. Most bulk selenides read about 0.7, as did Ge₂Sb₂Te₅, the best-measured film, while one laboratory's films and two Te-rich glasses mostly read high. It followed the changes among bulk Ge–Ga–Se glasses, but among like tellurides it did worse than assuming none. Other temperatures are unchecked, and many such glasses soften or crystallise below 600 K.", "at_300_k_w_per_m_k": 0.262, "along_x_y_and_z_at_300_k_w_per_m_k": [0.245, 0.26, 0.28], "by_temperature_w_per_m_k": {"100 K": 0.215, "150 K": 0.241, "200 K": 0.253, "250 K": 0.259, "300 K": 0.262, "400 K": 0.265, "500 K": 0.267, "600 K": 0.268}}, "run_times": ["r²SCAN+rVV10 relaxation, perturbation theory and Allen–Feldman sums in our DFT code (100 atoms): 703 s on 16 vCPUs (AMD EPYC)."]}